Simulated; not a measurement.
{"formula": "BaBe2(PO4)2", "space_group": "P-3m1", "property": "effective masses", "method": {"name": "r²SCAN without spin–orbit coupling or phonons, as the bare bands' conductivity masses, averaged over each edge's carriers at 300 K", "program": "The DFT code and BoltzTraP2 26.3.1", "known_error": "In our tests against HSE06 with spin–orbit coupling, r²SCAN's mean masses were 8% off for the electrons of 12 semiconductors and 13% off for the holes of nine, which were mostly too light."}, "notes": ["A carrier's mass is the harmonic mean over directions.", "The distance to the next band is the least at one k-point, among the states within 0.1 eV of the edge.", "Values are capped at 50 mₑ. A heavier mass is only rough, and the interpolation's noise can make it far too light.", "The remaining notes are on the crystal's structure and ground state.", "The gap in r²SCAN is typically 20 to 30% too narrow, by our tests."], "structure": {"cell": {"a": 5.061, "c": 7.429}, "sites": [["Ba", "1a", 0, 0, 0], ["Be", "2d", "1/3", "2/3", 0.2981], ["P", "2d", "1/3", "2/3", 0.7098], ["O", "2d", "1/3", "2/3", 0.5085], ["O", "6i", 0.496, 0.504, 0.7893]], "relaxed_in": "r²SCAN", "starting_structure": "a calculated one from the Materials Project"}, "values": {"electron_mass_mₑ": 0.69, "electron_masses_by_direction_mₑ": {"in the ab plane": 0.73, "along c": 0.62}, "electron_density_of_states_mass_mₑ": 0.68, "effective_density_of_conduction_states_at_300_K_per_cm3": 1.4e+19, "conduction_bottom_at": "Γ", "distance_to_the_next_conduction_band_eV": 1.43, "hole_mass_mₑ": 1.7, "hole_masses_by_direction_mₑ": {"in the ab plane": 1.1, "along c": "over 50"}, "hole_density_of_states_mass_mₑ": 3.3, "effective_density_of_valence_states_at_300_K_per_cm3": 1.5e+20, "valence_top_at": "Γ", "distance_to_the_next_valence_band_eV": 0.06}, "ground_state": {"method": "r²SCAN", "program": "dft", "energy_above_hull_meV_per_atom": 0, "magnetic_order": "none"}, "notes_on_the_results": {"notes": ["Holes, whose edge lies at Γ: 1.11 mₑ in the ab plane and 570 along c, with a harmonic mean of 1.66. Their density-of-states mass, with all bands and valleys, is 3.34 mₑ. At the edge's own wavevector, the next band lies 0.08 eV lower. Among the states within 0.1 eV of the edge, that vertical distance falls to about 0.06 eV."]}, "run_times": {"this_property": ["r²SCAN single point with band energies, 3 runs (13 atoms, 75 k-points): from 9 s (bands at 50 k-points) to 10 s (bands at 51 k-points) on 4 vCPUs (AMD EPYC), summing to 28 s.", "r²SCAN single point with band energies, 2 runs (13 atoms, 75 k-points, bands at 320 k-points): 7 to 8 s each on 16 vCPUs.", "BoltzTraP2, band interpolation and Boltzmann transport (13 atoms, 5 bands, 153 irreducible k-points): 5 s on 4 vCPUs (Intel Xeon).", "Together these used 6.2 vCPU-minutes."]}}